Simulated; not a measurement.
{"formula": "C12H7Cl4NO2S", "space_group": "P-1", "property": "relaxed structure and formation energy", "method": {"name": "r²SCAN+rVV10", "program": "dft", "known_error": "On molecular and organic crystals with hydrogen in our tests, none with a Hubbard U, it put 14 formation energies 0.1 eV per atom below their measured enthalpies, and made volumes 5% too small, on average. Its competing phases and elements may have used any of our builds. Put on one zero, their energies agreed within 0.13 meV per atom in nine of ten, but about one magnetic run in fifty ended in another state."}, "notes": ["The hull is built from a list of measured and predicted phases of these elements, in the same method. Most of those were relaxed by a learned potential and then loosely by DFT, which in a few left the potential's cell as it was.", "The formation energy leaves out zero-point energy, which matters with so much hydrogen, and in our tests those of compounds rich in N–H bonds lay 0.06 to 0.19 eV per atom below their measured enthalpies.", "The cohesive energy is relative to free atoms, and not to free molecules.", "An organic compound can lie far above the hull and still keep, since its bonds change only over high barriers.", "The groups are judged by their atoms' distances, and leave out bonds to metals.", "A label such as C1 counts that element's sites, in the structure's order.", "The formation energy is relative to graphite, H₂ molecules, O₂ molecules, N₂ molecules, orthorhombic S₈ and Cl₂ molecules.", "Our list of phases has no other structure of this formula, so none was compared.", "In a crystal of molecules, the gap in r²SCAN+rVV10 was typically 35 to 45% narrower than by G₀W₀ in our tests."], "values": {"formation_energy_eV_per_atom": -0.171, "energy_above_hull_meV_per_atom": 282, "cohesive_energy_eV_per_atom": 4.9, "band_gap_eV": 3.53, "gap_is_direct": false, "least_direct_gap_eV": 3.54, "density_g_per_cm3": 1.76, "volume_Å3_per_atom": 12.93, "magnetic_order": "none", "covalent_groups_of_non_metals_per_formula_unit": {"C12H7Cl4NO2S": 1}, "dimensions_of_bonding": 0, "is_polar": false, "nearest_neighbours_Å": {"H–N": 1.02, "C–H": 1.08, "C–C": 1.38, "O–S": 1.43, "C–Cl": 1.72}, "neighbours": {"C1, C3, C6, C7, C9 and C12": "1 H at 1.08 Å and 2 C at 1.38 to 1.40 Å (C–C–C 117 to 121°)", "C2, C4, C5 and C10": "2 C at 1.38 to 1.40 Å (121 to 123° apart) and 1 Cl at 1.72 to 1.73 Å", "C8": "2 C at 1.39 and 1.40 Å (119° apart) and 1 S at 1.76 Å", "C11": "2 C at 1.39 and 1.40 Å and 1 N at 1.40 Å", "H1, H2, H3, H4, H5 and H6": "1 C at 1.08 Å", "H7": "1 N at 1.02 Å, facing 1 O at 1.82 Å (N–H···O 174°)", "O1 and O2": "1 S at 1.43 to 1.44 Å", "N": "1 H at 1.02 Å, 1 C at 1.40 Å and 1 S at 1.63 Å (C–N–S 127°)", "S": "2 O at 1.43 and 1.44 Å (119° apart), 1 N at 1.63 Å and 1 C at 1.76 Å", "Cl1, Cl2, Cl3 and Cl4": "1 C at 1.72 to 1.73 Å"}, "lowest_mixture_of_other_formulas": [{"formula": "NH4(HCl)3Cl", "space_group": "R3c", "share_of_atoms": 0.444, "formation_energy_eV_per_atom": -0.674, "structure_is_by_analogy": true}, {"formula": "C", "share_of_atoms": 0.407}, {"formula": "CO2", "space_group": "Pa-3", "share_of_atoms": 0.111, "formation_energy_eV_per_atom": -1.384, "structure_is_from": "the Materials Project"}, {"formula": "S", "share_of_atoms": 0.037}], "energy_above_that_mixture_meV_per_atom": 282}, "structure": {"cell": {"a": 8.045, "b": 9.056, "c": 10.142, "alpha": 85.92, "beta": 78.71, "gamma": 74.59}, "sites": [["C", "2i", 0.0379, 0.3341, 0.1561], ["C", "2i", 0.0515, 0.2986, 0.0227], ["C", "2i", 0.0955, 0.6964, 0.0316], ["C", "2i", 0.1266, 0.6248, 0.7634], ["C", "2i", 0.241, 0.0456, 0.5415], ["C", "2i", 0.2376, 0.9661, 0.4303], ["C", "2i", 0.2595, 0.6539, 0.9499], ["C", "2i", 0.2771, 0.6175, 0.8159], ["C", "2i", 0.3201, 0.1653, 0.5314], ["C", "2i", 0.3194, 0.0108, 0.3062], ["C", "2i", 0.4027, 0.2055, 0.4048], ["C", "2i", 0.4047, 0.1272, 0.2908], ["H", "2i", 0.0827, 0.723, 0.136], ["H", "2i", 0.1535, 0.3315, 0.1963], ["H", "2i", 0.1744, 0.8734, 0.4401], ["H", "2i", 0.3191, 0.2259, 0.6199], ["H", "2i", 0.3762, 0.6449, 0.991], ["H", "2i", 0.4698, 0.1553, 0.1922], ["H", "2i", 0.4975, 0.3599, 0.4907], ["O", "2i", 0.3888, 0.4473, 0.1898], ["O", "2i", 0.5005, 0.4117, 0.6599], ["N", "2i", 0.4858, 0.3244, 0.4002], ["S", "2i", 0.4912, 0.5523, 0.7228], ["Cl", "2i", 0.1357, 0.5863, 0.5971], ["Cl", "2i", 0.141, 0.9943, 0.699], ["Cl", "2i", 0.2579, 0.2491, 0.9242], ["Cl", "2i", 0.3139, 0.9184, 0.1639]], "relaxed_in": "r²SCAN+rVV10", "before_relaxation": {"source": "a measured one from the Crystallography Open Database", "space_group": "P-1", "cell": {"a": 8.075, "b": 9.479, "c": 10.103, "alpha": 84.9, "beta": 78.49, "gamma": 79.28}, "sites": [["C", "2i", 0.0311, 0.3381, 0.1599], ["C", "2i", 0.0432, 0.301, 0.0291], ["C", "2i", 0.1012, 0.6952, 0.0262], ["C", "2i", 0.1281, 0.6206, 0.7619], ["C", "2i", 0.2413, 0.0423, 0.5452], ["C", "2i", 0.2437, 0.9655, 0.435], ["C", "2i", 0.26, 0.6525, 0.9471], ["C", "2i", 0.2769, 0.615, 0.8152], ["C", "2i", 0.3179, 0.1626, 0.5339], ["C", "2i", 0.3277, 0.0125, 0.3107], ["C", "2i", 0.4012, 0.2062, 0.4076], ["C", "2i", 0.4081, 0.1312, 0.295], ["H", "2i", 0.0914, 0.7208, 0.1145], ["H", "2i", 0.1298, 0.3351, 0.1951], ["H", "2i", 0.1908, 0.8851, 0.444], ["H", "2i", 0.3137, 0.2132, 0.6096], ["H", "2i", 0.3581, 0.6488, 0.9833], ["H", "2i", 0.4655, 0.1599, 0.2105], ["H", "2i", 0.483, 0.358, 0.475], ["O", "2i", 0.3985, 0.4407, 0.1877], ["O", "2i", 0.4853, 0.4238, 0.6652], ["N", "2i", 0.4822, 0.3284, 0.4021], ["S", "2i", 0.4852, 0.5558, 0.7239], ["Cl", "2i", 0.1366, 0.5792, 0.597], ["Cl", "2i", 0.1385, 0.9867, 0.704], ["Cl", "2i", 0.2451, 0.2505, 0.9324], ["Cl", "2i", 0.334, 0.9191, 0.1694]]}}, "measured": ["Measured at an unlisted temperature: a = 8.075 Å, b = 9.479 Å, c = 10.103 Å, α = 84.90°, β = 78.49° and γ = 79.28° (Rodrigues et al., Acta Crystallographica E, 2011; COD 2232453). The relaxed volume is 6.1% smaller. In the measured cell, the relaxed fractional coordinates put every atom within 0.22 Å of its measured place."], "notes_on_the_results": {"notes": ["DFT reaches this structure both by itself and after a learned potential has taken the relaxation's first steps. No distortion of lower symmetry was looked for, except any that an order of spins or orbitals brings, so the crystal may be unstable against one.", "Its volume ends 6% smaller than in the measured structure from which it began. The calculation leaves out thermal and zero-point expansion.", "The strongest bonds, judged by their lengths, form separate C₁₂H₇O₂NSCl₄ groups, and the shortest contact between those is H–O at 1.82 Å. Between atoms other than H it is O–N at 2.84 Å.", "No moments survive from a start with parallel spins.", "The band gap is indirect, from a point near k = (0.4, −0.21, 0.42) to the zone-boundary point k = (0.5, 0, 0.5). At their nearest, the two edges' k-points lie 0.15 Å⁻¹ apart. The least direct gap lies at the zone-boundary point k = (0.5, 0, 0.5). Here k is in the reciprocal axes of the conventional cell."]}, "run_times": {"relaxation_and_ground_state": ["The learned potential PET-MAD, first guess at the structure, which DFT may not use (54 atoms): 34 s on 4 vCPUs (Intel Xeon).", "r²SCAN+rVV10 single point, 2 runs (54 atoms, spin-polarised): 20 s (18 k-points) and 27 s (12 k-points) on 16 vCPUs (Intel Xeon).", "r²SCAN+rVV10 relaxation, 5 runs (54 atoms): from 13 s (12 k-points, 2 steps) to 45 s (60 k-points, 2 steps) on 16 vCPUs (Intel Xeon), summing to 2.2 min.", "r²SCAN+rVV10 single point with band energies, 3 runs (54 atoms, 18 k-points): from 24 s (bands at 30 k-points) to 47 s (bands at 46 k-points) on 16 vCPUs (Intel Xeon), summing to 1.8 min.", "Together these used 80 vCPU-minutes."]}}